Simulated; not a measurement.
{"formula": "Nb2Rh3Ir3", "space_group": "Pmmm", "property": "electric field gradients and quadrupole couplings", "method": {"name": "r²SCAN", "program": "dft", "known_error": "These runs use's own PAW data, which differ from the ground state's."}, "notes": ["The gradients are for atoms at rest. Vzz is the tensor's principal value of largest size. A coupling is the size of eQVzz/h, for the isotope's tabulated quadrupole moment Q (Stone, IAEA, INDC(NDS)-0833, 2021). A site's number counts its element's sites in the structure's order.", "Spin–orbit coupling is left out, which can move the gradients at and beside Ir. In our tests it moved some heavy elements' by next to nothing, and Bi's in Bi₂Se₃ by over half."], "caution": "Some of these results are doubtful; see the notes after them.", "values": {"sites": {"Nb": {"Vzz_1e21_V_per_m2": 1.11, "asymmetry": 0.98, "isotope": "93Nb", "quadrupole_coupling_size_MHz": 8.59, "highest_NQR_line_MHz": 1.31}, "Rh1": {"Vzz_1e21_V_per_m2": 2.6, "asymmetry": 0.93}, "Rh2": {"Vzz_1e21_V_per_m2": -1.78, "asymmetry": 0.48}, "Ir1": {"Vzz_1e21_V_per_m2": -5.92, "asymmetry": 0.07, "Vzz_axis": "along b", "isotope": "191Ir", "quadrupole_coupling_size_MHz": 117, "highest_NQR_line_MHz": 58.5}, "Ir2": {"Vzz_1e21_V_per_m2": 4.64, "asymmetry": 0.96, "Vzz_axis": "along c", "isotope": "191Ir", "quadrupole_coupling_size_MHz": 91.5, "highest_NQR_line_MHz": 52.3}, "Ir3": {"Vzz_1e21_V_per_m2": 3.47, "asymmetry": 0.95, "Vzz_axis": "along c", "isotope": "191Ir", "quadrupole_coupling_size_MHz": 68.4, "highest_NQR_line_MHz": 39.0}}}, "structure": {"cell": {"a": 3.882, "b": 3.898, "c": 7.739}, "sites": [["Nb", "2q", 0, 0, 0.2493], ["Rh", "1e", 0, 0.5, 0], ["Rh", "2t", 0.5, 0.5, 0.2499], ["Ir", "1b", 0.5, 0, 0], ["Ir", "1d", 0.5, 0, 0.5], ["Ir", "1g", 0, 0.5, 0.5]], "relaxed_in": "r²SCAN", "starting_structure": "a calculated one from the Open Quantum Materials Database"}, "ground_state": {"method": "r²SCAN", "program": "dft", "energy_above_hull_meV_per_atom": 3, "magnetic_order": "none"}, "notes_on_the_results": {"notes": ["At Ir3, a coarser mesh of k-points changes the gradient by 8%.", "By Löwdin's projections in the DFT code, Ir1's d orbitals hold 7.90 electrons, and dxy + dx²−y² − (dxz + dyz)/2 − dz² is +0.01, with z along the axis of Vzz; Ir2's d orbitals hold 7.89 electrons, and dxy + dx²−y² − (dxz + dyz)/2 − dz² is −0.03, with z along the axis of Vzz; Ir3's d orbitals hold 7.88 electrons, and dxy + dx²−y² − (dxz + dyz)/2 − dz² is −0.03, with z along the axis of Vzz. These counts move charge from anions to cations, so they compare only between sites with like neighbours, and to about 0.03 electron. A positive imbalance makes Vzz more positive, but uneven p orbitals, which aren't counted, often outweigh it.", "The gradient at Ir1, Ir2 and Ir3 is less sure than the known error says.", "At Nb, Rh1 and Rh2, a coarser mesh of k-points may change the gradient by up to a quarter, or by 0.04 × 10²¹ V/m² where it is small.", "Where the asymmetry is near 1, Vzz's sign and axis say little."]}, "run_times": {"this_property": ["r²SCAN single point with electric field gradients (8 atoms, 3,328 k-points): 2.4 min on 4 vCPUs (Intel Xeon).", "r²SCAN single point with electric field gradients on a coarser k-mesh as a check (8 atoms, 1,568 k-points): 63 s on 4 vCPUs (Intel Xeon).", "r²SCAN single point (8 atoms, 800 k-points): 22 s on 4 vCPUs (AMD EPYC).", "Together these used 15 vCPU-minutes."]}}